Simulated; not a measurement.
{"material": "Boron phosphide on WSSe (Se–W–S from the bottom), antiparallel", "series": ["One layer on WSSe (Se–W–S from the bottom), antiparallel, on a common lattice: the upper layer changes", "Boron phosphide on one layer, antiparallel, on a common lattice: the lower layer changes"], "method": "Plane-wave PAW DFT in VASP, with static nuclei and a dipole correction, for a free-standing stack. It's relaxed in r²SCAN+rVV10 at 380 eV and 12×12 k-points, and again in each of rev-vdW-DF2, optB86b-vdW and LDA, on that method's own lattice. The layers are strained to one lattice, at which their tensions cancel, so there is no moiré. HSE06-D3(BJ) gives single points on the r²SCAN+rVV10 structures, at 350 eV and 9×9 k-points. Levels are generalised Kohn–Sham ones, on the mesh and the lines of symmetry, or for HSE06 on its mesh and at the main method's edges and valleys. Spin–orbit coupling is left out unless it's named, and starts with spin were tried in r²SCAN+rVV10. Each layer's type of structure is assumed, and it may never have been made in that form. The whole upper layer is shifted along the cell's long diagonal, and at each shift only its mean place in the plane is held. Each stacking keeps its symmetry, which in the hollows is threefold. Barriers and stresses are read from a Fourier series through those energies and slopes. Real bilayers switch by moving their walls, so the barrier gives no coercive field. The FFT grids are set by hand, so that compared runs share them, and VASP warns wherever one is under its accurate size.", "definitions": "In the eclipsed stacking the facing anions lie over each other, and the hollow ones are a third and two thirds of the cell's long diagonal from it. A stacking's letters are its planes' sites from the bottom, with capitals for the anions and a space between layers. Two layers are parallel if the sites run the same way from the first plane of each to its second. The binding energy is against the layers alone on the same lattice, per area of one interface, and a spacing is between the facing planes of atoms. The potential's step is the electrostatic potential in the vacuum above less that below, and so is positive where the dipole points up. An electron's vacuum level is that much higher below than above. The polarisation is the dipole per area, which is ε₀ times the step. The moved electrons are those that cross the middle of a gap as the layers are put together.", "known_errors": ["Against measurements, r²SCAN+rVV10's mean absolute error, as a share of their mean, is 16% for the steps of BN's and four dichalcogenides' parallel stacks of 2 to 6 layers (chiefly Wang et al., arXiv:2108.07659, and Cao et al., arXiv:2407.20303; 14 values, mostly too low; 18% in changes between like cases, with 13 of 16 the right way; mark met); 2.8% for a BN bilayer's steps up to 1.7 GPa (arXiv:2609.30491; 5 values, mostly too high; 13% in changes between like cases, with 10 of 10 the right way; mark met); 6% for the splittings at K between the layers of WSe₂ (2 values; 36% in changes between like cases, with 1 of 1 the right way; mark met); 7% for bilayers' shear modes (10 values, mostly too low; 29% in changes between like cases, with 4 of 4 the right way; mark met); 6% for their breathing modes (7 values, mostly too low; 48% in changes between like cases, with 5 of 5 the right way; mark met); 51% for a shear wall's width in WS₂ (Weston et al., arXiv:1911.12664, who don't define it; 1 value, too high; mark missed); 0.3% for hexagonal layers' lattice constants, against their bulk crystals' (11 values, mostly too high; 2.2% in changes between like cases, with 53 of 53 the right way; mark met); 1.6% for the distances between layers' middles, against their bulk crystals' (13 values, mostly too high; 3.4% in changes between like cases, with 67 of 67 the right way; mark met). The marks are our own, and were set beforehand.", "Barriers and binding energies weren't checked against measurements. In an early sample of these bilayers, the bridge's energy differs from the RPA's by 6% (40 cases, and 30% at worst) in r²SCAN+rVV10, and by 77% (40 cases, mostly above, and 124% at worst) in HSE06-D3(BJ). Neither the RPA nor HSE06-D3(BJ) has its own spacings, on which that energy depends steeply.", "The LDA has no long-range dispersion. Its binding energies in an early sample of bilayers differ from r²SCAN+rVV10's by 34% (144 cases, mostly below, and 50% at worst).", "In an early sample, Quantum ESPRESSO differs from VASP by 7% (47 cases, mostly below, and at worst −9.9 against +1.9 mV) in the step, and 11% (56 cases, mostly below, and 18% at worst) in the bridge's energy. Each such percentage is the sum of the differences' sizes over the sum of the values'. A later case can differ by more than the sample's worst.", "A Janus layer's own step differs between the codes through Quantum ESPRESSO's potentials, which were made for PBE. In one MoSSe layer its step is 11% under VASP's with PseudoDojo's and 5% over with SG15's, while harder potentials move VASP's by under 2%.", "Band edges and gaps weren't checked against measurements. These methods' gaps, HSE06's included, are usually under a free layer's quasiparticle gap."], "layers_from_the_bottom": [{"layer": "WSSe (Se–W–S from the bottom)", "structure": "trigonal prismatic (H)", "r²SCAN+rVV10": {"own_lattice_constant_A": 3.237, "strain_percent": -0.62, "size_of_its_own_step_V": 0.722}}, {"layer": "boron phosphide", "structure": "a flat honeycomb", "r²SCAN+rVV10": {"own_lattice_constant_A": 3.199, "strain_percent": 0.56, "size_of_its_own_step_V": 0.0}}], "symmetry": "The two hollow stackings aren't related by symmetry, so they can differ in energy, and their dipoles needn't be opposite.", "lattice_constant_A": {"r²SCAN+rVV10": 3.217, "rev-vdW-DF2": 3.221, "optB86b-vdW": 3.221, "LDA": 3.186}, "binding_energy_in_the_lower_hollow_meV_per_A2": {"r²SCAN+rVV10": 19.88, "LDA": 13.25}, "stackings": {"first hollow": {"sites": "AbA Ba", "spacing_A": {"r²SCAN+rVV10": 3.544, "rev-vdW-DF2": 3.447, "optB86b-vdW": 3.452, "LDA": 3.377}, "potential's_step_mV": {"r²SCAN+rVV10": -664.5, "rev-vdW-DF2": -640.9, "optB86b-vdW": -653.7, "LDA": -619.2, "HSE06-D3(BJ)": -701.9}, "upward_force_left_on_the_upper_layer_eV_per_A_per_cell": {"HSE06-D3(BJ)": -0.09}, "electrons_moved_up_1e12_per_cm2": {"r²SCAN+rVV10": [-3.52]}, "shear_mode_of_rigid_layers_per_cm": {"r²SCAN+rVV10": 11.6, "rev-vdW-DF2": 12.1, "optB86b-vdW": 12.0, "LDA": 12.9}, "breathing_mode_of_rigid_layers_per_cm": {"r²SCAN+rVV10": 50.2, "rev-vdW-DF2": 52.8, "optB86b-vdW": 52.5, "LDA": 49.8}, "gap_eV": {"r²SCAN+rVV10": 1.153, "rev-vdW-DF2": 0.972, "rev-vdW-DF2 with spin–orbit coupling": 0.967, "optB86b-vdW": 0.977, "LDA": 0.858, "HSE06": 1.397}, "valence_and_conduction_edges_against_the_vacuum_above_eV": {"r²SCAN+rVV10": [-5.366, -4.213], "rev-vdW-DF2": [-5.35, -4.377], "rev-vdW-DF2 with spin–orbit coupling": [-5.349, -4.382], "optB86b-vdW": [-5.325, -4.347], "LDA": [-5.354, -4.496], "HSE06": [-5.497, -4.1]}, "their_places": {"r²SCAN+rVV10": ["K, with 1% and 99% on the layers from the bottom", "K, with 5% and 95% on the layers from the bottom"], "rev-vdW-DF2 with spin–orbit coupling": ["K, with 2% and 98% on the layers from the bottom", "K, with 8% and 92% on the layers from the bottom"], "HSE06": ["K, with 1% and 99% on the layers from the bottom", "K, with 5% and 95% on the layers from the bottom"]}}, "second hollow": {"sites": "AbA Cb", "energy_over_the_first_hollow_meV_per_cell": {"r²SCAN+rVV10": -24.5, "rev-vdW-DF2": -27.72, "optB86b-vdW": -27.47, "LDA": -28.64, "HSE06-D3(BJ)": -35.38}, "spacing_A": {"r²SCAN+rVV10": 3.375, "rev-vdW-DF2": 3.271, "optB86b-vdW": 3.277, "LDA": 3.175}, "potential's_step_mV": {"r²SCAN+rVV10": -526.1, "rev-vdW-DF2": -482.5, "optB86b-vdW": -497.1, "LDA": -443.8, "HSE06-D3(BJ)": -566.0}, "upward_force_left_on_the_upper_layer_eV_per_A_per_cell": {"HSE06-D3(BJ)": -0.096}, "electrons_moved_up_1e12_per_cm2": {"r²SCAN+rVV10": [-7.96]}, "shear_mode_of_rigid_layers_per_cm": {"r²SCAN+rVV10": 27.3, "rev-vdW-DF2": 29.2, "optB86b-vdW": 29.0, "LDA": 30.8}, "breathing_mode_of_rigid_layers_per_cm": {"r²SCAN+rVV10": 53.9, "rev-vdW-DF2": 56.8, "optB86b-vdW": 56.4, "LDA": 57.0}, "gap_eV": {"r²SCAN+rVV10": 1.103, "rev-vdW-DF2": 0.931, "rev-vdW-DF2 with spin–orbit coupling": 0.886, "optB86b-vdW": 0.936, "LDA": 0.815, "HSE06": 1.346}, "valence_and_conduction_edges_against_the_vacuum_above_eV": {"r²SCAN+rVV10": [-5.371, -4.269], "rev-vdW-DF2": [-5.362, -4.43], "rev-vdW-DF2 with spin–orbit coupling": [-5.317, -4.43], "optB86b-vdW": [-5.333, -4.397], "LDA": [-5.376, -4.562], "HSE06": [-5.491, -4.145]}, "their_places": {"r²SCAN+rVV10": ["K, with 15% and 85% on the layers from the bottom", "K, with 2% and 98% on the layers from the bottom"], "rev-vdW-DF2 with spin–orbit coupling": ["K, with 44% and 56% on the layers from the bottom", "K, with 2% and 98% on the layers from the bottom"], "HSE06": ["K, with 13% and 87% on the layers from the bottom", "K, with 2% and 98% on the layers from the bottom"]}}, "bridge": {"sites": "midway between the hollows", "energy_over_the_first_hollow_meV_per_cell": {"r²SCAN+rVV10": -4.42, "LDA": -4.42, "HSE06-D3(BJ)": -5.52}, "spacing_A": {"r²SCAN+rVV10": 3.515, "LDA": 3.352}, "potential's_step_mV": {"r²SCAN+rVV10": -607.0, "LDA": -544.0, "HSE06-D3(BJ)": -646.9}, "upward_force_left_on_the_upper_layer_eV_per_A_per_cell": {"HSE06-D3(BJ)": -0.089}}, "eclipsed": {"sites": "AbA Ac", "energy_over_the_first_hollow_meV_per_cell": {"r²SCAN+rVV10": 27.04, "rev-vdW-DF2": 27.06, "optB86b-vdW": 26.72, "LDA": 24.99, "HSE06-D3(BJ)": 41.12}, "spacing_A": {"r²SCAN+rVV10": 3.771, "rev-vdW-DF2": 3.671, "optB86b-vdW": 3.674, "LDA": 3.634}, "potential's_step_mV": {"r²SCAN+rVV10": -642.5, "rev-vdW-DF2": -609.3, "optB86b-vdW": -622.2, "LDA": -593.9, "HSE06-D3(BJ)": -688.1}, "upward_force_left_on_the_upper_layer_eV_per_A_per_cell": {"HSE06-D3(BJ)": -0.078}}}, "sliding_between_the_hollows": {"change_in_the_step_from_the_first_to_the_second_mV": {"r²SCAN+rVV10": 138.4, "rev-vdW-DF2": 158.3, "optB86b-vdW": 156.6, "LDA": 175.4, "HSE06-D3(BJ)": 135.9}, "half_the_change_in_polarisation_pC_per_m": {"r²SCAN+rVV10": 0.613, "rev-vdW-DF2": 0.701, "optB86b-vdW": 0.693, "LDA": 0.776, "HSE06-D3(BJ)": 0.602}, "methods_agree_on_that_change's_sign": "yes", "methods_agree_on_the_lower_hollow": "yes", "barrier_from_the_lower_hollow_meV_per_cell": {"r²SCAN+rVV10": 24.9, "LDA": 29.24}, "barrier_from_the_lower_hollow_meV_per_A2": {"r²SCAN+rVV10": 2.778, "LDA": 3.326}, "barrier_from_the_higher_hollow_meV_per_cell": {"r²SCAN+rVV10": 0.4, "LDA": 0.6}, "largest_shear_stress_out_of_the_lower_hollow_MPa": {"r²SCAN+rVV10": 513.0, "rev-vdW-DF2": 583.0, "optB86b-vdW": 576.0, "LDA": 642.0}}, "r²SCAN+rVV10_along_the_long_diagonal": {"shift_from_the_eclipsed_stacking_A": [0.0, 0.929, 1.857, 2.321, 2.786, 3.25, 3.714, 4.643], "energy_meV_per_cell": [27.04, 12.66, 0.0, 0.28, -4.42, -16.27, -24.5, 6.84], "spacing_A": [3.771, 3.647, 3.544, 3.547, 3.515, 3.427, 3.375, 3.601], "potential's_step_mV": [-642.5, -637.5, -664.5, -648.4, -607.0, -553.8, -526.1, -604.9]}, "r²SCAN+rVV10_structure_in_the_second_hollow": {"cell_A": [[2.7858, -1.6084, 0.0], [2.7858, 1.6084, 0.0], [0.0, 0.0, 21.0]], "fractional_positions": {"Se": "0.0000 0.0000 0.3433", "W": "0.3333 0.3333 0.4246", "S": "0.0000 0.0000 0.4979", "P": "0.6667 0.6667 0.6584", "B": "0.3333 0.3333 0.6588"}}, "run_times": ["r²SCAN+rVV10 relaxation in VASP, 15 runs (2 to 5 atoms): 28 to 371 s each on 8 vCPUs (AMD EPYC, Intel Xeon).", "r²SCAN+rVV10 relaxation in VASP, 6 runs (5 atoms): 272 to 470 s each on 16 vCPUs (AMD EPYC).", "r²SCAN+rVV10 single point and bands in VASP, 2 runs (5 atoms): 97 to 113 s each on 16 vCPUs (AMD EPYC).", "r²SCAN+rVV10 single points in VASP, 2 runs (5 atoms): 349 to 518 s each on 8 vCPUs (AMD EPYC).", "rev-vdW-DF2 relaxation in VASP, 18 runs (2 to 5 atoms): 18 to 309 s each on 8 vCPUs (AMD EPYC, Intel Xeon).", "rev-vdW-DF2 single point and bands in VASP, 2 runs (5 atoms): 77 to 147 s each on 8 vCPUs (AMD EPYC, Intel Xeon).", "rev-vdW-DF2 single point and bands with spin–orbit coupling in VASP, 2 runs (5 atoms): 217 to 266 s each on 16 vCPUs (AMD EPYC).", "rev-vdW-DF2 single points in VASP, 2 runs (5 atoms): 194 to 196 s each on 8 vCPUs (AMD EPYC).", "optB86b-vdW relaxation in VASP, 18 runs (2 to 5 atoms): 14 to 263 s each on 8 vCPUs (AMD EPYC, Intel Xeon).", "optB86b-vdW single point and bands in VASP, 2 runs (5 atoms): 71 to 77 s each on 8 vCPUs (AMD EPYC).", "optB86b-vdW single points in VASP, 2 runs (5 atoms): 195 to 239 s each on 8 vCPUs (AMD EPYC).", "LDA relaxation in VASP, 18 runs (2 to 5 atoms): 5 to 301 s each on 8 vCPUs (AMD EPYC, Intel Xeon).", "LDA single point and bands in VASP, 2 runs (5 atoms): 53 to 61 s each on 8 vCPUs (AMD EPYC, Intel Xeon).", "LDA single points in VASP, 2 runs (5 atoms): 67 to 132 s each on 8 vCPUs (AMD EPYC, Intel Xeon).", "HSE06-D3(BJ) single point in VASP, 4 runs (5 atoms): 484 to 992 s each on 32 vCPUs (AMD EPYC, Intel Xeon).", "r²SCAN+rVV10 single points with spin in VASP, 2 runs (5 atoms): 186 to 200 s each on 8 vCPUs (AMD EPYC).", "r²SCAN+rVV10 single points of the layers, together and alone, in VASP, 2 runs (5 atoms): 94 to 134 s each on 8 vCPUs (AMD EPYC)."]}